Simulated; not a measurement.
{"material": "ZrO2 with Ce on 12.5% of the cation sites, as a (111) film at 0% biaxial strain", "series": ["ZrO2 with n Ce on cation sites, in a cell of 32 formula units, as a (111) film at 0% strain: the number n changes", "Fluorite oxides with 4 Ce on cation sites, in a cell of 32 formula units, as a (111) film at 0% strain: the host changes", "ZrO2 with 4 X on cation sites, in a cell of 32 formula units, as a (111) film at 0% strain: the element X changes", "ZrO2 with 4 Ce on cation sites, in a cell of 32 formula units, as a (111) film: the strain changes"], "method": "Plane-wave PAW DFT in our DFT code, with static nuclei, in a neutral periodic cell of 32 formula units, Zr28Ce4O64. Structures were searched with the learned potential PET-MAD, which also proposed the steps, and relaxed on r²SCAN+rVV10's forces at the k-point (¼, ¼, ¼). Values in r²SCAN, PBEsol and LDA are each relaxed again in that functional, on its own lattice, and HSE06's are single points on the r²SCAN+rVV10 structures. Energies, gaps and charges are taken on four k-points that include Γ, after a search for lower electronic states, which also tries spin in the main method, and in the others if the gap is narrow. A gap is between the last filled and the first empty level there, a defect's included. The smooth cutoff is centred at 570 eV, or 510 eV in HSE06. The film is a bulk cell with no surfaces, whose plane is held at this strain from the same composition's stress-free polar phase (positive is tensile). It can stretch and shear out of that plane. The polar phase's long axis is a, its polar and spacer layers alternate along b, and its polar axis is c. Space groups are those of the pure oxides. The starting state was tested for a plateau by relaxing its atoms further, towards 0.001 eV/Å, and then its cell if they moved, and any fall of over 0.5 meV per formula unit was kept. The reversed states and any minimum on a route weren't tested so. The cations are in one fixed quasi-random arrangement. Coordinations are Hoppe's effective ones, with their weighted bond lengths. The dopants' and vacancies' sites aren't searched again in the reversed state, so it can differ in energy. Uniform reversal is a climbing elastic band on which the rows of anions along c are held in step, as is the ions' net shift along a and b. The atoms are otherwise free. A barrier is its top over the starting state. That top wasn't tested for a second unstable direction, so a lower way may lie beside it. The polarisation is half the charge that a reversal moves along c, by Berry phases. Those phases, and the images' and the reversed state's energies, are at (¼, ¼, ¼). The steepest slope is the field along c at which the band's own path would run downhill throughout. Nothing is relaxed in a field, so it only estimates the intrinsic coercive field. Real films switch by nuclei and moving walls, at lower fields. The free path holds no atoms, and its barrier depends on the cell's size. It was searched with PET-MAD, on which its way between the saddles rests. The other methods have only the saddle that is highest in the main one.", "known_errors": ["The checks against measurements give mean differences, for r²SCAN+rVV10 unless another method is named. Our marks were set beforehand. A value's is in brackets, and changes between compositions or stresses have to be within 50% of their size, with 80% going the right way.", "The polarisation by the tetragonal route, against spontaneous ones inferred from Y-doped HfO2 films: 12% off on 3 values (mark 20%). This met our marks.", "That polarisation, against √3 times the remanent one of (111) HfO2 films with Ce, Y or Zr: 2.1 times as large on 5 values (mark 20%); the changes are 46% off; 2 of 2 go the right way. This missed our marks. A remanent value counts only the part of a film that is polar and switches.", "The steepest slope of a uniform reversal's energy against its polarisation, on the route where it's least, against the coercive fields along c of (111) HfO2 films with Ce, Y or Zr: 7.7 times as large on 5 values (mark 50%). This missed our marks. Films switch by nuclei and moving walls.", "Barriers have no measured values. Other dopants weren't checked, nor the effects of vacancies or strain.", "VASP's r²SCAN+rVV10 differs by 4% on 22 barriers (of 74 meV per formula unit on average).", "In undoped crystals, on 24 barriers (of 106 meV per formula unit on average), the differences from the RPA are 5% for r²SCAN+rVV10, 7% for r²SCAN, 5% for PBEsol, 9% for LDA and 12% for HSE06.", "The free path is searched twice, the second time harder, and the lower sound one is kept. ", "Our DFT code warns that the Berry phases' mesh is coarse, but 2×2×4 k-points changed 15 polarisations by 0.3% at most.", "Another quasi-random arrangement of the dopants changed 48 uniform barriers by 11% on average, and 37 meV per formula unit at most."], "starting_state": {"r²SCAN+rVV10": {"a_b_c_A": [5.302, 5.117, 5.146], "angles_deg": [89.9, 90.0, 90.0], "volume_per_cation_site_A3": 34.9, "by_element": {"Ce": {"coordination": 6.8, "bond_A": 2.273, "bader_charge_e": 2.41}, "Zr": {"coordination": 6.7, "bond_A": 2.151, "bader_charge_e": 2.69}, "O": {"coordination": 3.4, "bond_A": 2.161, "bader_charge_e": -1.33}}, "mean_anion_shifts_from_fluorite_A": {"tetragonal_along_a": 0.344, "polar_along_c": 0.262, "antipolar_along_c": 0.26}, "mean_stress_in_the_plane_GPa": 0.3}, "gap_eV": {"r²SCAN+rVV10": 2.3, "HSE06": 3.86}}, "uniform_reversal": {"by the tetragonal structure": {"motion": "The threefold oxygens go back through their fluorite sites, and the same layers end polar.", "barrier_meV_per_formula_unit": {"r²SCAN+rVV10": 25.0, "r²SCAN": 25.1, "PBEsol": 22.9, "HSE06": 24.6}, "polarisation_uC_per_cm2": {"r²SCAN+rVV10": 47.6, "r²SCAN": 45.7, "PBEsol": 47.9, "LDA": 49.2}, "steepest_slope_as_a_field_there_and_back_MV_per_cm": {"r²SCAN+rVV10": [7.1, 6.6], "r²SCAN": [7.2, 6.5], "PBEsol": [6.6, 6.2], "LDA": [7.5, 7.2]}, "reversed_state's_energy_meV_per_formula_unit": {"r²SCAN+rVV10": 2.9, "r²SCAN": 2.9, "PBEsol": 2.9, "LDA": 3.2}, "r²SCAN+rVV10": {"tetragonal_minimum": "yes", "polarisation_normal_to_the_film_uC_per_cm2": 27.7, "anions'_mean_travel_against_the_cations_A": 0.531, "effective_charge_of_an_anion_over_that_travel_e": -1.95, "images": {"charge_switched_uC_per_cm2": [0.0, 6.4, 12.6, 18.8, 23.7, 35.2, 46.7, 59.4, 71.4, 75.9, 82.1, 88.6, 95.2], "energy_meV_per_formula_unit": [0.0, 4.5, 13.8, 21.4, 23.3, 15.5, 8.7, 16.4, 24.9, 23.4, 16.6, 7.4, 2.9], "largest_force_left_eV_per_A": 0.03}}, "top": {"r²SCAN+rVV10": {"a_b_c_A": [5.288, 5.128, 5.137], "angles_deg": [89.9, 90.3, 90.0], "volume_per_cation_site_A3": 34.82, "by_element": {"Ce": {"coordination": 7.1, "bond_A": 2.285, "bader_charge_e": 2.41}, "Zr": {"coordination": 6.4, "bond_A": 2.141, "bader_charge_e": 2.69}, "O": {"coordination": 3.2, "bond_A": 2.156, "bader_charge_e": -1.33}}, "mean_anion_shifts_from_fluorite_A": {"tetragonal_along_a": 0.295, "polar_along_c": -0.127, "antipolar_along_c": -0.101}, "mean_stress_in_the_plane_GPa": -0.3}, "gap_eV": {"r²SCAN+rVV10": 2.49, "HSE06": 4.01}}}, "with the layers changing roles": {"motion": "The spacer layers turn polar as the polar ones turn into spacers. Halfway is the Pbcn structure, or the tetragonal one where the antipolar shift vanishes.", "barrier_meV_per_formula_unit": {"r²SCAN+rVV10": 24.6, "r²SCAN": 24.5, "PBEsol": 22.2, "HSE06": 24.3}, "polarisation_uC_per_cm2": {"r²SCAN+rVV10": 47.3, "r²SCAN": 45.3, "PBEsol": 47.5, "LDA": 48.5}, "steepest_slope_as_a_field_there_and_back_MV_per_cm": {"r²SCAN+rVV10": [7.0, 6.1], "r²SCAN": [6.7, 5.7], "PBEsol": [6.8, 5.7], "LDA": [6.8, 6.7]}, "reversed_state's_energy_meV_per_formula_unit": {"r²SCAN+rVV10": 5.1, "r²SCAN": 5.0, "PBEsol": 4.7, "LDA": 5.1}, "antipolar_shift_near_halfway_A": {"r²SCAN+rVV10": 0.01, "r²SCAN": 0.01, "PBEsol": 0.01, "LDA": 0.01}, "r²SCAN+rVV10": {"polarisation_normal_to_the_film_uC_per_cm2": 27.5, "anions'_mean_travel_against_the_cations_A": 0.527, "effective_charge_of_an_anion_over_that_travel_e": -1.96, "images": {"charge_switched_uC_per_cm2": [0.0, 6.9, 13.3, 18.6, 24.0, 33.3, 42.9, 54.7, 63.8, 71.7, 79.1, 86.7, 94.6], "energy_meV_per_formula_unit": [0.0, 5.2, 14.8, 21.2, 23.3, 18.3, 11.1, 12.9, 20.6, 24.6, 20.5, 10.8, 5.1], "largest_force_left_eV_per_A": 0.03}}, "top": {"r²SCAN+rVV10": {"a_b_c_A": [5.285, 5.134, 5.144], "angles_deg": [89.7, 90.2, 90.0], "volume_per_cation_site_A3": 34.89, "by_element": {"Ce": {"coordination": 7.1, "bond_A": 2.284, "bader_charge_e": 2.41}, "Zr": {"coordination": 6.4, "bond_A": 2.143, "bader_charge_e": 2.69}, "O": {"coordination": 3.2, "bond_A": 2.157, "bader_charge_e": -1.33}}, "mean_anion_shifts_from_fluorite_A": {"tetragonal_along_a": 0.298, "polar_along_c": -0.129, "antipolar_along_c": 0.102}, "mean_stress_in_the_plane_GPa": 0.3}, "gap_eV": {"r²SCAN+rVV10": 2.47, "HSE06": 4.01}}}, "across the cation planes": {"motion": "The threefold oxygens go on through a plane of cations, by the Pbcm structure. That moves charge the opposite way to the other two routes.", "barrier_meV_per_formula_unit": {"r²SCAN+rVV10": 132.9, "r²SCAN": 144.7, "PBEsol": 138.3, "LDA": 139.2, "HSE06": 164.4}, "polarisation_uC_per_cm2": {"r²SCAN+rVV10": 70.8, "r²SCAN": 72.1, "PBEsol": 71.1, "LDA": 71.7}, "steepest_slope_as_a_field_there_and_back_MV_per_cm": {"r²SCAN+rVV10": [12.9, 12.9], "r²SCAN": [13.7, 13.7], "PBEsol": [13.7, 13.7], "LDA": [14.1, 14.2]}, "reversed_state's_energy_meV_per_formula_unit": {"r²SCAN+rVV10": -0.2, "r²SCAN": -0.2, "PBEsol": -0.2, "LDA": -0.2}, "r²SCAN+rVV10": {"polarisation_normal_to_the_film_uC_per_cm2": 41.2, "anions'_mean_travel_against_the_cations_A": 0.759, "effective_charge_of_an_anion_over_that_travel_e": -2.03, "images": {"charge_switched_uC_per_cm2": [0.0, 8.2, 18.6, 32.9, 50.7, 70.7, 90.7, 108.5, 122.7, 133.3, 141.6], "energy_meV_per_formula_unit": [0.0, 6.7, 29.2, 68.2, 112.3, 132.6, 112.7, 69.4, 30.0, 6.7, -0.2], "largest_force_left_eV_per_A": 0.04}}, "top": {"r²SCAN+rVV10": {"a_b_c_A": [5.335, 5.065, 5.072], "angles_deg": [91.3, 90.4, 90.2], "volume_per_cation_site_A3": 34.26, "by_element": {"Ce": {"coordination": 6.6, "bond_A": 2.278, "bader_charge_e": 2.4}, "Zr": {"coordination": 6.0, "bond_A": 2.13, "bader_charge_e": 2.67}, "O": {"coordination": 3.0, "bond_A": 2.13, "bader_charge_e": -1.32}}, "mean_anion_shifts_from_fluorite_A": {"tetragonal_along_a": 0.37, "polar_along_c": 0.632, "antipolar_along_c": 0.632}, "mean_stress_in_the_plane_GPa": 1.6}, "gap_eV": {"r²SCAN+rVV10": 2.26, "HSE06": 3.84}}}}, "easiest_uniform_route": {"r²SCAN+rVV10": "with the layers changing roles or by the tetragonal structure (within 2 meV)", "r²SCAN": "with the layers changing roles or by the tetragonal structure (within 2 meV)", "PBEsol": "with the layers changing roles or by the tetragonal structure (within 2 meV)", "HSE06": "with the layers changing roles or by the tetragonal structure (within 2 meV)"}, "lowest_free_path_found": {"search": "PET-MAD relaxed 14 paths, towards 3 reversed states. The one that was kept, by its r²SCAN+rVV10 top, began as the route with the layers changing roles, taken as a moving front. It has 2 high summits in PET-MAD, of which r²SCAN+rVV10 refined 1.", "barrier_meV_per_formula_unit": {"r²SCAN+rVV10": 21.0, "r²SCAN": 21.8, "PBEsol": 18.8, "LDA": 13.2, "HSE06": 22.3}, "r²SCAN+rVV10": {"barrier_eV_per_cell": 0.67, "barrier_over_the_lowest_uniform_one": 0.85, "rows_of_oxygen_at_the_top": {"under a fifth of the way": 1, "on their way": 7, "over four fifths of the way": 8}}, "top": {"r²SCAN+rVV10": {"a_b_c_A": [5.279, 5.135, 5.145], "angles_deg": [89.7, 90.3, 90.1], "volume_per_cation_site_A3": 34.87, "by_element": {"Ce": {"coordination": 7.3, "bond_A": 2.295, "bader_charge_e": 2.41}, "Zr": {"coordination": 6.4, "bond_A": 2.145, "bader_charge_e": 2.69}, "O": {"coordination": 3.2, "bond_A": 2.161, "bader_charge_e": -1.33}}, "mean_anion_shifts_from_fluorite_A": {"tetragonal_along_a": 0.292, "polar_along_c": -0.119, "antipolar_along_c": 0.095}, "mean_stress_in_the_plane_GPa": 0.6}, "gap_eV": {"r²SCAN+rVV10": 2.42, "HSE06": 3.93}}}, "changes": {"from": "ZrO2 with Ce on 12.5% of the cation sites, stress-free", "the barrier to uniform reversal by the tetragonal structure, in meV per formula unit": {"r²SCAN+rVV10": 0.7, "r²SCAN": 0.6, "PBEsol": 0.6, "LDA": 0.4, "HSE06": 0.3, "methods_agree_on_the_sign": "too close to tell"}, "the barrier to uniform reversal with the layers changing roles, in meV per formula unit": {"r²SCAN+rVV10": -0.1, "r²SCAN": -0.1, "PBEsol": 0.0, "LDA": -0.1, "HSE06": 0.3, "methods_agree_on_the_sign": "too close to tell"}, "the barrier to uniform reversal across the cation planes, in meV per formula unit": {"r²SCAN+rVV10": 3.7, "r²SCAN": 2.8, "PBEsol": 3.2, "LDA": 5.7, "HSE06": 2.4, "methods_agree_on_the_sign": "yes"}, "the barrier on the lowest free path found, in meV per formula unit": {"r²SCAN+rVV10": -1.0, "r²SCAN": -0.7, "PBEsol": -1.1, "LDA": -1.5, "HSE06": 0.0, "methods_agree_on_the_sign": "too close to tell"}, "the polarisation that reverses by the tetragonal structure, in μC/cm²": {"r²SCAN+rVV10": -0.1, "r²SCAN": 0.0, "PBEsol": -0.1, "LDA": -0.1, "methods_agree_on_the_sign": "too close to tell"}, "the polarisation that reverses across the cation planes, in μC/cm²": {"r²SCAN+rVV10": 0.1, "r²SCAN": 0.0, "PBEsol": 0.1, "LDA": 0.1, "methods_agree_on_the_sign": "too close to tell"}}, "r²SCAN+rVV10_structure_at_the_top_with_the_layers_changing_roles": {"cell_A": [[10.571, 0.044, 0.005], [-0.043, 10.268, 0.005], [-0.043, 0.044, 10.287]], "fractional_positions": {"Ce": "0.0017 0.9999 0.0210; 0.2439 0.4993 0.2676; 0.5044 0.4991 0.5198; 0.4948 0.7525 0.7743", "Zr": "0.0087 0.0004 0.5264; 0.9910 0.2587 0.2812; 0.9940 0.2597 0.7751; 0.0028 0.4998 0.0229; 0.0074 0.4994 0.5282; 0.9897 0.7572 0.2778; 0.9929 0.7494 0.7711; 0.2425 0.9962 0.2767; 0.2427 0.9959 0.7756; 0.2575 0.2505 0.0180; 0.2577 0.2508 0.5236; 0.2420 0.4987 0.7748; 0.2589 0.7596 0.0278; 0.2525 0.7552 0.5268; 0.5113 0.9957 0.0262; 0.5072 0.0021 0.5223; 0.4933 0.2468 0.2699; 0.4934 0.2539 0.7763; 0.5081 0.4918 0.0296; 0.4927 0.7595 0.2764; 0.7454 0.0006 0.2776; 0.7426 0.9971 0.7755; 0.7587 0.2544 0.0298; 0.7599 0.2579 0.5295; 0.7458 0.4999 0.2767; 0.7404 0.4937 0.7803; 0.7568 0.7484 0.0266; 0.7589 0.7593 0.5255", "O": "0.1674 0.1134 0.1283; 0.0846 0.1109 0.3743; 0.1684 0.1068 0.6217; 0.0960 0.1175 0.8691; 0.0990 0.3661 0.1449; 0.1379 0.3641 0.4038; 0.1035 0.3703 0.6500; 0.1467 0.3686 0.8979; 0.1552 0.6135 0.1137; 0.0884 0.6206 0.3846; 0.1551 0.6150 0.6304; 0.0797 0.6032 0.8687; 0.1102 0.8623 0.1532; 0.1458 0.8721 0.4009; 0.1025 0.8684 0.6479; 0.1440 0.8626 0.8939; 0.4140 0.1345 0.1258; 0.3376 0.1346 0.3790; 0.4194 0.1435 0.6243; 0.3377 0.1444 0.8711; 0.3598 0.3746 0.1381; 0.3923 0.3707 0.3919; 0.3492 0.3779 0.6495; 0.3987 0.3871 0.8937; 0.4110 0.6363 0.1306; 0.3468 0.6444 0.3847; 0.3924 0.6359 0.6327; 0.3299 0.6397 0.8829; 0.3567 0.8813 0.1539; 0.3974 0.8853 0.3995; 0.3516 0.8879 0.6452; 0.3871 0.8926 0.9054; 0.6625 0.1098 0.1282; 0.5877 0.1099 0.3750; 0.6689 0.1149 0.6277; 0.5866 0.1083 0.8758; 0.6058 0.3631 0.1491; 0.6488 0.3666 0.3962; 0.6114 0.3660 0.6541; 0.6461 0.3625 0.9009; 0.6644 0.6054 0.1252; 0.5964 0.6175 0.3700; 0.6595 0.6232 0.6379; 0.5915 0.6031 0.8857; 0.6041 0.8636 0.1454; 0.6475 0.8694 0.3946; 0.6096 0.8775 0.6420; 0.6473 0.8698 0.9012; 0.9055 0.1455 0.1379; 0.8352 0.1444 0.3809; 0.9195 0.1482 0.6261; 0.8412 0.1342 0.8830; 0.8525 0.3880 0.1467; 0.8949 0.3904 0.3981; 0.8564 0.3906 0.6487; 0.8937 0.3790 0.8988; 0.9123 0.6409 0.1307; 0.8378 0.6448 0.3779; 0.9091 0.6447 0.6240; 0.8379 0.6316 0.8828; 0.8500 0.8797 0.1511; 0.8967 0.8886 0.3974; 0.8550 0.8910 0.6436; 0.8888 0.8729 0.8904"}}, "run_times": ["tighter r²SCAN+rVV10 relaxations of the phases in our DFT code, 5 runs (96 atoms): 51 to 84 s each on 8 vCPUs (AMD EPYC, AMD EPYC 9755, Intel Xeon 6975P-C).", "one route's r²SCAN+rVV10 relaxations and elastic bands in our DFT code, with starts and steps from PET-MAD, 3 runs (96 atoms): 678 to 1,539 s each on 8 vCPUs (AMD EPYC 9755).", "a search for paths with PET-MAD, and its r²SCAN+rVV10 saddles in our DFT code, 2 runs (96 atoms): 961 to 984 s each on 16 vCPUs (AMD EPYC 9755, Intel Xeon 6975P-C).", "r²SCAN+rVV10 single points in our DFT code, with a search for lower electronic states and Bader charges (96 atoms): 2,000 s on 8 vCPUs (AMD EPYC 9755).", "the phases, bands and saddle relaxed again in r²SCAN, in our DFT code, with steps from PET-MAD (96 atoms): 1,760 s on 8 vCPUs (AMD EPYC 9755).", "tighter r²SCAN relaxations of the phases in our DFT code (96 atoms): 306 s on 8 vCPUs (AMD EPYC 9755).", "r²SCAN single points in our DFT code, with a search for lower electronic states (96 atoms): 937 s on 8 vCPUs (AMD EPYC 9755).", "the phases, bands and saddle relaxed again in PBEsol, in our DFT code, with steps from PET-MAD (96 atoms): 1,168 s on 8 vCPUs (AMD EPYC 9755).", "tighter PBEsol relaxations of the phases in our DFT code (96 atoms): 159 s on 8 vCPUs (AMD EPYC 9755).", "PBEsol single points in our DFT code, with a search for lower electronic states (96 atoms): 371 s on 8 vCPUs (AMD EPYC 9755).", "the phases, bands and saddle relaxed again in LDA, in our DFT code, with steps from PET-MAD (96 atoms): 1,874 s on 8 vCPUs (AMD EPYC 9755).", "tighter LDA relaxations of the phases in our DFT code (96 atoms): 162 s on 8 vCPUs (AMD EPYC 9755).", "LDA single points in our DFT code, with a search for lower electronic states (96 atoms): 390 s on 8 vCPUs (AMD EPYC 9755).", "HSE06 single points in our DFT code, with a search for lower electronic states (96 atoms): 83 s on one H100.", "r²SCAN+rVV10 single points in our DFT code, with a search for lower electronic states and Berry phases (96 atoms): 2,741 s on 8 vCPUs (AMD EPYC 9755).", "r²SCAN single points in our DFT code, with a search for lower electronic states and Berry phases (96 atoms): 2,424 s on 8 vCPUs (AMD EPYC 9755).", "PBEsol single points in our DFT code, with a search for lower electronic states and Berry phases (96 atoms): 1,442 s on 8 vCPUs (AMD EPYC 9755).", "LDA single points in our DFT code, with a search for lower electronic states and Berry phases (96 atoms): 1,153 s on 8 vCPUs (AMD EPYC 9755)."]}